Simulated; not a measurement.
{"formula": "Pt4GaSb", "space_group": "P4/mmm", "property": "Bader charges", "method": {"name": "r²SCAN, with Bader's analysis of the density", "program": "our DFT code", "known_error": "In our tests on over 100 crystals, our DFT code's and VASP's mean charges of an element differed by 0.01 e in the median, and by about 0.3 e at most, in perchlorates, where our DFT code's match a calculation with all the electrons."}, "notes": ["A Bader charge is not an oxidation state: in a salt it's usually smaller, and in an alloy it also counts how the atoms share the space.", "Our own script averages the atoms' charges, and gives any maximum of the density on a bond between two like atoms of a non-metal or metalloid to those atoms.", "Electrons between the atoms, as in an electride, count as an atom's unless the density has a maximum there.", "The values leave out spin–orbit coupling."], "structure": {"cell": {"a": 3.984, "c": 6.767}, "sites": [["Pt", "4i", 0, 0.5, 0.2331], ["Ga", "1a", 0, 0, 0], ["Sb", "1d", 0.5, 0.5, 0.5]], "relaxed_in": "r²SCAN", "starting_structure": "a calculated one from the Alexandria database"}, "values": {"mean_charges_e": {"Pt": -0.5, "Ga": 0.93, "Sb": 1.05}, "mean_basin_volumes_Å3": {"Pt": 20.3, "Ga": 10.0, "Sb": 16.3}}, "ground_state": {"method": "r²SCAN", "program": "our DFT code", "energy_above_hull_meV_per_atom": 28, "magnetic_order": "none"}, "run_times": {"this_property": ["Our DFT code, r²SCAN single point with Bader charges (6 atoms, 810 k-points): 20 s on 4 vCPUs (AMD EPYC)."]}}